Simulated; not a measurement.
{"formula": "SrCrO4", "space_group": "Cmcm", "property": "band gap", "method": {"name": "HSE06, without phonons or spin–orbit coupling, but for the values that name the coupling", "program": "dft", "known_error": "We have no test on chromates, and in our tests on 35 oxides of other early transition metals with wide gaps, HSE06 lay 1.0 eV above the measured edge of absorption on average."}, "notes": ["The chromate ion also absorbs light below this gap, by an excitation within the ion, so the gap is no edge of absorption.", "Coordinates of k are in the reciprocal axes of the conventional cell."], "values": {"band_gap_eV": 3.89, "gap_type": "direct", "valence_top_at": "zone-boundary point k = (1, 0, 0)", "conduction_bottom_at": "zone-boundary point k = (1, 0, 0)", "least_direct_gap_eV": 3.89, "band_gap_with_spin_orbit_eV": 3.89}, "measured": ["Measured on SrCrO4 (P21/c): band gap 2.44 eV (powder, UV-visible diffuse reflectance).", "Measured on SrCrO4 (monazite-type, P21/c): band gap 2.45 eV (optical absorption).", "Measured on SrCrO4 (P21/c): optical gap 2.45 eV (taken as an indirect gap, at an unstated temperature, by optical absorption, on a single crystal)."], "structure": {"cell": {"a": 7.472, "b": 6.575, "c": 7.576}, "sites": [["Sr", "4c", 0, 0.1388, 0.25], ["Cr", "4c", 0, 0.6425, 0.25], ["O", "8f", 0, 0.2077, 0.5768], ["O", "8g", 0.1759, 0.4937, 0.25]], "relaxed_in": "r²SCAN", "starting_structure": "a calculated one from the Alexandria database"}, "ground_state": {"method": "r²SCAN", "program": "dft", "energy_above_hull_meV_per_atom": 15, "band_gap_eV": 2.78, "magnetic_order": "none"}, "notes_on_the_results": {"notes": ["Spin–orbit coupling doesn't change the gap in r²SCAN on this structure, and so is taken not to change HSE06's.", "The remaining notes are on the crystal's structure and ground state.", "The crystal lies 15 meV per atom above another structure of this formula, a measured one (COD 9014695) in space group P2_1/c."]}, "run_times": {"this_property": ["HSE06 single point with band energies (12 atoms, 63 k-points, bands at 5 k-points): 15 s on 16 vCPUs (AMD EPYC).", "r²SCAN+SOC single point with band energies (12 atoms, 63 k-points, with a search for the band edges over many further k-points): 9 s on 16 vCPUs (AMD EPYC).", "Together these used 6.4 vCPU-minutes.", "Of these, the runs added for a study of the band edges with spin–orbit coupling (methods run: r²SCAN+SOC) used 2.4 vCPU-minutes.", "A calculation may also rest on runs that weren't added for it."]}}